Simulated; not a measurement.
{"material": "Al on AlGaSb₂(110)", "family": "semiconductors under one contact", "design": {"semiconductor": "AlGaSb2", "face": "(110)", "contact": "Al"}, "name": "Al on AlGaSb₂(110)", "semiconductor": "AlGaSb2", "semiconductor_face": "(110)", "contact": "Al", "contact_structure": "fcc", "contact_space_group": "Fm-3m", "spin": "none, so any magnetic order is left out", "terminating_element": null, "segregated_element": null, "method": "Periodic cells of alternating semiconductor and contact, each with two interfaces and its own orientation of the contact, which takes the strain. The learned potential PET-MAD chose each cell's endings and arrangement. Our DFT code then relaxed all but the semiconductor's middle in r²SCAN (PAW, 480 eV). A barrier joins r²SCAN's Fermi level to the bulk's HSE06 band edges through the electrostatic potential in that middle, with spin–orbit coupling in the valence edge. It and the interface energy are means of the cell's two interfaces. The interface energy is against the bulk semiconductor and the strained contact, whose strain energy is the learned potential's, at the chemical potentials given, which are in the middle of any range that is left free, and against the pure element for any added atoms. That with no reservoir has each cell at the potentials that favour it least, of those that the two crystals allow with the difference between the two mixed elements held as given. A relaxation has settled once its forces are under 0.12 eV/Å and the next step promises under 0.03 eV, or once they are under 0.35 eV/Å and two steps have gained under 0.03 eV.", "check_against_measurements": {"summary": "The calculated electron barriers were compared with 84 published values, for cleanly laid metals and a few silicides on 16 semiconductors, and their difference between two semiconductors under one contact was 0.42 eV off (root mean square), or 0.38 eV without two partly finished cases. Diamond, SiC, GaN and ZnO were then set aside, as their barriers had been 0.6 to 1.2 eV off in separate checks of changing the contact, and on the other eleven it was 0.30 eV off, against 0.58 eV for predicting none, with barriers that were 0.16 eV too low on average, and nearly 0.4 eV on ZnS, ZnTe and CdTe. The difference between two contacts on one III–V crystal was worse than predicting none, and so was that between two nitrides or other such compounds on Si or Ge. On Ge, counting a later comparison, six of the seven contacts that were calculated under 0.35 eV measure 0.49 to 0.60. The ordered alloys, InAs, GaSb, AlSb, AlP, BP, BAs, BeTe, CdSe, the polar faces of CdS, compound contacts on any of these but Si and Ge, hole barriers, interface energies and the effect of changing the face are unchecked.", "properties": {"electron barrier": {"bar": "missed, with an error in a change of 0.42 eV, against a bar of 0.40 and 1.50 for predicting no change, once two partly finished cases are counted", "least_change_taken_as_resolved": "0.45 eV"}}, "failed": {"a barrier's change between two contacts on one III–V crystal": "an error in a change of 0.22 eV, against a bar of 0.40 and 0.17 for predicting no change", "a barrier's change between two nitrides or other such compounds on Si or Ge": "an error in a change of 0.36 eV, against a bar of 0.40 and 0.26 for predicting no change"}}, "notes": ["every interface is clean and at 0 K; the search lets the outer 3 to 4 Å of each crystal mix, which for a reactive metal can take up most or all of the contact, as that may be only 11 Å thick", "the search is short and can miss the lowest arrangement, and the barriers have no image lowering or band bending", "the k-mesh is shifted to leave out the zone's centre, so states at a band's very edge aren't sampled; a negative barrier means that the Fermi level lies in the band, and its size is rough", "VASP supplied the band edges' small steps from the k-mesh to the true extrema, and the spin–orbit shift", "the two mixed elements' chemical potentials differ as the energies of formation of AlSb and GaSb do, or as nearly as the contact allows", "AlGaSb₂ is an ordered crystal, which stands for the alloy with equal parts", "a parent compound's calculated gap is 0.2 to 0.4 eV too narrow, so this crystal's is probably narrower than the real alloy's"], "electron_barrier_eV": 0.47, "hole_barrier_eV": 0.37, "hse06_band_gap_eV": 0.85, "interface_energy_J_per_m2": 0.95, "interface_energy_with_no_reservoir_J_per_m2": 0.95, "values_are": "means over the cells", "cells_without_a_result": 0, "barrier_standard_error_eV": 0.07, "barrier_standard_error_is": "from the 0.14 eV by which such a contact's cells usually scatter", "chemical_potentials_against_the_elements_eV": {"Al": 0.0, "Ga": 0.0, "Sb": -0.5}, "cells": [{"contact_face": "(111)", "contact_strains_percent": [2.9, 0.7], "area_angstrom2": 107.2, "formula": "Al105Ga30Sb52", "electron_barrier_eV": 0.49, "hole_barrier_eV": 0.36, "interface_energy_J_per_m2": 0.93, "k_mesh": [4, 2, 1], "largest_force_eV_per_angstrom": 0.052, "relaxation_settled": true, "thickest_mixed_layer_angstrom": 0.0, "contact_atoms": 81, "contact_atoms_over_3.6_angstrom_from_the_semiconductors": 54, "structure_from_the_learned_potential": {"lattice_angstrom": [[-8.716, 0.0, 0.0], [-4.358, -12.304, 0.0], [3.909, 1.873, 41.991]], "species": ["Al", "Al", "Al", "Al", "Al", "Al", "Al", "Al", "Al", "Al", "Al", "Al", "Al", "Al", "Al", "Ga", "Al", "Al", "Al", "Al", "Al", "Al", "Al", "Al", "Al", "Ga", "Ga", "Sb", "Sb", "Ga", "Sb", "Sb", "Ga", "Sb", "Al", "Sb", "Al", "Sb", "Al", "Al", "Sb", "Ga", "Sb", "Ga", "Sb", "Sb", "Ga", "Sb", "Ga", "Sb", "Al", "Sb", "Al", "Sb", "Al", "Sb", "Al", "Ga", "Sb", "Ga", "Sb", "Ga", "Sb", "Ga", "Sb", "Sb", "Al", "Sb", "Al", "Sb", "Al", "Sb", "Al", "Ga", "Sb", "Ga", "Sb", "Ga", "Sb", "Ga", "Sb", "Sb", "Al", "Sb", "Al", "Sb", "Al", "Sb", "Al", "Ga", "Sb", "Ga", "Sb", "Ga", "Sb", "Ga", "Sb", "Al", "Sb", "Al", "Sb", "Sb", "Sb", "Al", "Al", "Ga", "Sb", "Ga", "Ga", "Sb", "Sb", "Ga", "Sb", "Al", "Sb", "Al", "Sb", "Sb", "Sb", "Al", "Al", "Sb", "Sb", "Ga", "Ga", "Sb", "Ga", "Sb", "Ga", "Al", "Al", "Al", "Al", "Al", "Al", "Al", "Al", "Al", "Al", "Ga", "Al", "Al", "Al", "Al", "Al", "Al", "Al", "Al", "Al", "Al", "Al", "Al", "Al", "Al", "Al", "Al", "Al", "Al", "Al", "Al", "Al", "Al", "Al", "Al", "Al", "Al", "Al", "Al", "Al", "Al", "Al", "Al", "Al", "Al", "Al", "Al", "Al", "Al", "Al", "Al", "Al", "Al", "Al", "Al", "Al", "Al", "Al"], "cartesian_positions_angstrom": [[-8.855, -3.233, -16.499], [-8.829, -8.188, -16.476], [-5.894, -8.272, -16.423], [-4.491, -10.677, -16.489], [-4.495, -0.752, -16.418], [-5.902, -3.291, -16.409], [-3.065, -8.293, -16.418], [-7.393, -0.737, -16.387], [-10.293, -10.67, -16.41], [-1.601, -0.734, -16.37], [-7.38, -5.706, -16.335], [-3.104, -3.271, -16.356], [-4.472, -5.74, -16.333], [-7.396, -10.663, -16.38], [-10.304, -5.686, -16.316], [-5.928, -1.59, -14.259], [-3.001, -6.761, -14.219], [-3.067, -1.532, -14.217], [-5.899, -6.701, -14.211], [-7.394, -3.894, -14.207], [-8.847, -1.486, -14.191], [-10.252, -9.065, -14.21], [-1.566, -3.852, -14.186], [-8.817, -6.697, -14.163], [-7.31, -9.038, -14.187], [-4.372, -12.205, -12.225], [-4.295, -0.193, -12.222], [-10.788, -10.772, -12.154], [-6.6, -10.676, -12.122], [-4.374, -6.282, -11.986], [-6.544, -4.659, -11.792], [-2.224, -4.648, -11.736], [-8.747, -6.18, -11.713], [-8.717, -1.396, -9.907], [-10.874, -9.336, -9.869], [-4.362, -1.456, -9.834], [-6.546, -9.301, -9.834], [-4.347, -7.793, -9.807], [-6.549, -2.951, -9.754], [-2.174, -2.936, -9.723], [-8.721, -7.798, -9.67], [-4.352, -6.16, -7.653], [-6.532, -4.597, -7.647], [-8.716, -0.005, -7.629], [-2.176, -4.596, -7.634], [-10.911, -10.768, -7.627], [-8.722, -12.271, -7.618], [-6.525, -10.774, -7.622], [-8.716, -6.132, -7.598], [-8.716, -7.684, -5.448], [-10.896, -9.228, -5.448], [-4.358, -7.684, -5.448], [-6.537, -9.228, -5.448], [-4.358, -1.532, -5.448], [-6.537, -3.076, -5.448], [-8.716, -1.532, -5.448], [-2.179, -3.076, -5.448], [-8.716, -6.152, -3.269], [-10.896, -10.772, -3.269], [-4.358, -6.152, -3.269], [-6.537, -10.772, -3.269], [-4.358, 0.0, -3.269], [-6.537, -4.62, -3.269], [0.0, 0.0, -3.269], [-2.179, -4.62, -3.269], [-8.716, -7.684, -1.09], [-10.896, -9.228, -1.09], [-4.358, -7.684, -1.09], [-6.537, -9.228, -1.09], [-4.358, -1.532, -1.09], [-6.537, -3.076, -1.09], [-8.716, -1.532, -1.09], [-2.179, -3.076, -1.09], [-8.716, -6.152, 1.09], [-10.896, -10.772, 1.09], [-4.358, -6.152, 1.09], [-6.537, -10.772, 1.09], [-4.358, 0.0, 1.09], [-6.537, -4.62, 1.09], [0.0, 0.0, 1.09], [-2.179, -4.62, 1.09], [-8.716, -7.684, 3.269], [-10.896, -9.228, 3.269], [-4.358, -7.684, 3.269], [-6.537, -9.228, 3.269], [-4.358, -1.532, 3.269], [-6.537, -3.076, 3.269], [-8.716, -1.532, 3.269], [-2.179, -3.076, 3.269], [-8.716, -6.152, 5.448], [-10.896, -10.772, 5.448], [-4.358, -6.152, 5.448], [-6.537, -10.772, 5.448], [-4.358, 0.0, 5.448], [-6.537, -4.62, 5.448], [0.0, 0.0, 5.448], [-2.179, -4.62, 5.448], [-6.543, -9.23, 7.608], [-8.708, -1.54, 7.62], [-2.18, -3.061, 7.614], [-4.354, -7.703, 7.628], [-4.364, -1.539, 7.628], [-8.721, -7.694, 7.634], [-6.536, -3.081, 7.627], [-10.892, -9.246, 7.632], [-4.348, -6.128, 9.774], [-6.54, -10.79, 9.771], [-8.724, -6.131, 9.793], [-8.715, -0.018, 9.805], [-2.178, -4.6, 9.799], [-6.535, -4.621, 9.815], [-4.36, -0.034, 9.83], [-10.891, -10.774, 9.838], [-6.54, -9.11, 11.823], [-8.718, -1.621, 11.952], [-10.866, -9.131, 11.95], [-4.352, -7.623, 11.978], [-4.371, -1.621, 12.002], [-8.696, -7.597, 12.015], [-2.186, -3.15, 12.034], [-6.551, -3.141, 12.032], [-6.511, -10.775, 13.836], [-10.874, -10.763, 14.062], [-8.737, -0.056, 14.086], [-4.298, -0.056, 14.157], [-2.11, -4.768, 14.228], [-4.551, -6.3, 14.314], [-6.588, -4.476, 14.364], [-8.621, -6.372, 14.444], [-4.912, -7.899, 16.411], [-1.976, -3.094, 16.435], [-6.432, -10.244, 16.443], [-7.943, -7.894, 16.456], [-9.307, -10.363, 16.482], [-12.242, -10.318, 16.485], [-3.496, -0.774, 16.482], [-0.556, -0.679, 16.494], [-4.946, -3.193, 16.504], [-7.817, -3.063, 16.512], [-6.352, -0.757, 16.59], [-10.748, -7.929, 16.63], [-3.422, -5.573, 16.656], [-10.751, -11.236, 18.685], [-9.281, -3.902, 18.692], [-7.834, -11.268, 18.688], [-7.844, -6.3, 18.71], [-4.954, -11.23, 18.706], [-6.398, -3.888, 18.728], [-4.998, -6.322, 18.742], [-6.405, -8.751, 18.759], [-3.459, -3.864, 18.772], [-10.7, -6.306, 18.815], [-2.019, -1.414, 18.797], [-9.285, -8.77, 18.803], [-4.901, -1.433, 18.799], [-3.505, -8.772, 18.812], [-7.856, -1.397, 18.815], [-3.469, -2.222, 21.075], [-6.387, -2.24, 21.042], [-4.933, -4.678, 21.046], [-9.289, -2.241, 21.043], [-7.846, -4.676, 21.051], [-6.395, -7.124, 21.041], [-2.019, -4.668, 21.049], [-9.268, -7.135, 21.042], [-7.833, -9.625, 21.026], [-3.497, -7.114, 21.03], [-10.75, -9.618, 21.019], [-9.297, -12.075, 21.008], [-4.949, -9.598, 21.042], [-12.206, -12.06, 21.019], [-6.382, -12.062, 21.02], [-4.939, -3.047, 23.318], [-7.823, -3.029, 23.337], [-6.396, -5.49, 23.334], [-2.029, -3.035, 23.341], [-9.285, -5.468, 23.339], [-7.827, -7.968, 23.272], [-3.464, -5.484, 23.32], [-10.756, -7.958, 23.275], [-9.297, -10.426, 23.28], [-4.93, -7.968, 23.308], [-12.195, -10.407, 23.291], [-6.411, -0.549, 23.327], [-6.393, -10.42, 23.287], [-0.57, -0.558, 23.304], [-3.473, -0.55, 23.317]]}, "structure_relaxed_in_r2scan": {"lattice_angstrom": [[-8.716, 0.0, 0.0], [-4.358, -12.304, 0.0], [3.91, 1.973, 41.975]], "species": ["Al", "Al", "Al", "Al", "Al", "Al", "Al", "Al", "Al", "Al", "Al", "Al", "Al", "Al", "Al", "Ga", "Al", "Al", "Al", "Al", "Al", "Al", "Al", "Al", "Al", "Ga", "Ga", "Sb", "Sb", "Ga", "Sb", "Sb", "Ga", "Sb", "Al", "Sb", "Al", "Sb", "Al", "Al", "Sb", "Ga", "Sb", "Ga", "Sb", "Sb", "Ga", "Sb", "Ga", "Sb", "Al", "Sb", "Al", "Sb", "Al", "Sb", "Al", "Ga", "Sb", "Ga", "Sb", "Ga", "Sb", "Ga", "Sb", "Sb", "Al", "Sb", "Al", "Sb", "Al", "Sb", "Al", "Ga", "Sb", "Ga", "Sb", "Ga", "Sb", "Ga", "Sb", "Sb", "Al", "Sb", "Al", "Sb", "Al", "Sb", "Al", "Ga", "Sb", "Ga", "Sb", "Ga", "Sb", "Ga", "Sb", "Al", "Sb", "Al", "Sb", "Sb", "Sb", "Al", "Al", "Ga", "Sb", "Ga", "Ga", "Sb", "Sb", "Ga", "Sb", "Al", "Sb", "Al", "Sb", "Sb", "Sb", "Al", "Al", "Sb", "Sb", "Ga", "Ga", "Sb", "Ga", "Sb", "Ga", "Al", "Al", "Al", "Al", "Al", "Al", "Al", "Al", "Al", "Al", "Ga", "Al", "Al", "Al", "Al", "Al", "Al", "Al", "Al", "Al", "Al", "Al", "Al", "Al", "Al", "Al", "Al", "Al", "Al", "Al", "Al", "Al", "Al", "Al", "Al", "Al", "Al", "Al", "Al", "Al", "Al", "Al", "Al", "Al", "Al", "Al", "Al", "Al", "Al", "Al", "Al", "Al", "Al", "Al", "Al", "Al", "Al", "Al"], "cartesian_positions_angstrom": [[-8.843, -3.268, -16.515], [-8.838, -8.228, -16.457], [-5.896, -8.281, -16.438], [-4.498, -10.69, -16.448], [-4.51, -0.807, -16.426], [-5.922, -3.322, -16.43], [-3.061, -8.296, -16.425], [-7.418, -0.769, -16.434], [-10.308, -10.696, -16.414], [-1.597, -0.764, -16.408], [-7.39, -5.756, -16.405], [-3.087, -3.308, -16.37], [-4.477, -5.794, -16.372], [-7.404, -10.692, -16.39], [-10.313, -5.73, -16.371], [-5.984, -1.619, -14.28], [-3.024, -6.752, -14.217], [-3.052, -1.576, -14.194], [-5.909, -6.682, -14.221], [-7.418, -3.966, -14.235], [-8.86, -1.508, -14.182], [-10.273, -9.027, -14.19], [-1.556, -3.921, -14.203], [-8.83, -6.636, -14.187], [-7.305, -9.006, -14.175], [-4.364, -12.205, -12.238], [-4.232, -0.184, -12.23], [-10.755, -10.787, -12.17], [-6.579, -10.644, -12.123], [-4.375, -6.26, -11.99], [-6.549, -4.624, -11.789], [-2.236, -4.6, -11.722], [-8.761, -6.148, -11.714], [-8.715, -1.368, -9.902], [-10.87, -9.335, -9.876], [-4.357, -1.428, -9.831], [-6.539, -9.279, -9.822], [-4.338, -7.77, -9.814], [-6.548, -2.927, -9.731], [-2.168, -2.912, -9.688], [-8.723, -7.778, -9.687], [-4.347, -6.163, -7.657], [-6.531, -4.607, -7.642], [-8.713, -0.0, -7.624], [-2.173, -4.605, -7.622], [-10.909, -10.772, -7.624], [-8.723, -12.273, -7.614], [-6.528, -10.78, -7.618], [-8.714, -6.138, -7.603], [-8.716, -7.684, -5.448], [-10.896, -9.228, -5.448], [-4.358, -7.684, -5.448], [-6.537, -9.228, -5.448], [-4.358, -1.532, -5.448], [-6.537, -3.076, -5.448], [-8.716, -1.532, -5.448], [-2.179, -3.076, -5.448], [-8.716, -6.152, -3.269], [-10.896, -10.772, -3.269], [-4.358, -6.152, -3.269], [-6.537, -10.772, -3.269], [-4.358, 0.0, -3.269], [-6.537, -4.62, -3.269], [0.0, 0.0, -3.269], [-2.179, -4.62, -3.269], [-8.716, -7.684, -1.09], [-10.896, -9.228, -1.09], [-4.358, -7.684, -1.09], [-6.537, -9.228, -1.09], [-4.358, -1.532, -1.09], [-6.537, -3.076, -1.09], [-8.716, -1.532, -1.09], [-2.179, -3.076, -1.09], [-8.716, -6.152, 1.09], [-10.896, -10.772, 1.09], [-4.358, -6.152, 1.09], [-6.537, -10.772, 1.09], [-4.358, 0.0, 1.09], [-6.537, -4.62, 1.09], [0.0, 0.0, 1.09], [-2.179, -4.62, 1.09], [-8.716, -7.684, 3.269], [-10.896, -9.228, 3.269], [-4.358, -7.684, 3.269], [-6.537, -9.228, 3.269], [-4.358, -1.532, 3.269], [-6.537, -3.076, 3.269], [-8.716, -1.532, 3.269], [-2.179, -3.076, 3.269], [-8.716, -6.152, 5.448], [-10.896, -10.772, 5.448], [-4.358, -6.152, 5.448], [-6.537, -10.772, 5.448], [-4.358, 0.0, 5.448], [-6.537, -4.62, 5.448], [0.0, 0.0, 5.448], [-2.179, -4.62, 5.448], [-6.542, -9.231, 7.612], [-8.709, -1.531, 7.619], [-2.177, -3.062, 7.622], [-4.354, -7.698, 7.621], [-4.362, -1.529, 7.625], [-8.721, -7.688, 7.63], [-6.534, -3.078, 7.633], [-10.892, -9.247, 7.637], [-4.347, -6.136, 9.77], [-6.54, -10.795, 9.77], [-8.721, -6.139, 9.795], [-8.72, -0.018, 9.806], [-2.178, -4.617, 9.794], [-6.533, -4.635, 9.809], [-4.359, -0.029, 9.825], [-10.895, -10.784, 9.836], [-6.53, -9.119, 11.83], [-8.73, -1.634, 11.935], [-10.87, -9.141, 11.953], [-4.346, -7.62, 11.969], [-4.373, -1.623, 11.98], [-8.695, -7.613, 12.004], [-2.196, -3.169, 12.033], [-6.556, -3.148, 12.026], [-6.505, -10.793, 13.85], [-10.883, -10.79, 14.062], [-8.737, -0.109, 14.085], [-4.294, -0.096, 14.148], [-2.095, -4.795, 14.25], [-4.578, -6.312, 14.316], [-6.622, -4.479, 14.364], [-8.611, -6.413, 14.432], [-4.885, -7.912, 16.435], [-1.975, -3.084, 16.447], [-6.412, -10.266, 16.454], [-7.966, -7.934, 16.447], [-9.324, -10.385, 16.512], [-12.209, -10.338, 16.511], [-3.505, -0.74, 16.507], [-0.563, -0.679, 16.515], [-4.934, -3.173, 16.547], [-7.822, -3.078, 16.514], [-6.371, -0.766, 16.664], [-10.742, -7.928, 16.633], [-3.437, -5.554, 16.665], [-10.74, -11.23, 18.721], [-9.275, -3.892, 18.729], [-7.825, -11.251, 18.713], [-7.84, -6.31, 18.724], [-4.946, -11.219, 18.722], [-6.385, -3.877, 18.757], [-4.98, -6.331, 18.764], [-6.402, -8.752, 18.763], [-3.416, -3.848, 18.796], [-10.702, -6.316, 18.81], [-2.009, -1.392, 18.806], [-9.285, -8.765, 18.816], [-4.874, -1.43, 18.837], [-3.482, -8.771, 18.836], [-7.872, -1.399, 18.848], [-3.461, -2.2, 21.066], [-6.381, -2.208, 21.059], [-4.927, -4.657, 21.044], [-9.301, -2.216, 21.051], [-7.835, -4.657, 21.037], [-6.398, -7.12, 21.036], [-2.003, -4.666, 21.039], [-9.261, -7.128, 21.03], [-7.845, -9.599, 21.027], [-3.495, -7.104, 21.038], [-10.74, -9.595, 21.041], [-9.289, -12.046, 21.026], [-4.948, -9.585, 21.041], [-12.202, -12.036, 21.043], [-6.39, -12.048, 21.018], [-4.937, -3.024, 23.294], [-7.836, -3.012, 23.304], [-6.403, -5.478, 23.31], [-2.025, -3.02, 23.314], [-9.281, -5.462, 23.307], [-7.845, -7.931, 23.263], [-3.464, -5.468, 23.306], [-10.758, -7.928, 23.284], [-9.307, -10.393, 23.288], [-4.938, -7.928, 23.297], [-12.201, -10.381, 23.29], [-6.413, -0.539, 23.314], [-6.405, -10.396, 23.277], [-0.57, -0.544, 23.295], [-3.476, -0.543, 23.289]]}}, {"contact_face": "(110)", "contact_strains_percent": [2.9, 2.7], "area_angstrom2": 107.2, "formula": "Al103Ga30Sb52", "electron_barrier_eV": 0.55, "hole_barrier_eV": 0.3, "interface_energy_J_per_m2": 0.94, "k_mesh": [4, 2, 1], "largest_force_eV_per_angstrom": 0.049, "relaxation_settled": true, "thickest_mixed_layer_angstrom": 0.0, "contact_atoms": 78, "contact_atoms_over_3.6_angstrom_from_the_semiconductors": 44, "structure_from_the_learned_potential": {"lattice_angstrom": [[8.716, 0.0, 0.0], [0.0, 12.304, 0.0], [2.891, 4.078, 41.66]], "species": ["Al", "Al", "Al", "Al", "Al", "Al", "Al", "Al", "Al", "Al", "Al", "Al", "Al", "Al", "Al", "Al", "Al", "Al", "Al", "Al", "Al", "Al", "Al", "Ga", "Al", "Al", "Al", "Ga", "Ga", "Sb", "Ga", "Ga", "Sb", "Sb", "Sb", "Sb", "Sb", "Al", "Al", "Al", "Sb", "Sb", "Al", "Sb", "Ga", "Ga", "Sb", "Sb", "Ga", "Sb", "Ga", "Sb", "Al", "Sb", "Al", "Sb", "Al", "Sb", "Al", "Ga", "Sb", "Ga", "Sb", "Ga", "Sb", "Ga", "Sb", "Sb", "Al", "Sb", "Al", "Sb", "Al", "Sb", "Al", "Ga", "Sb", "Ga", "Sb", "Ga", "Sb", "Ga", "Sb", "Sb", "Al", "Sb", "Al", "Sb", "Al", "Sb", "Al", "Ga", "Sb", "Ga", "Sb", "Ga", "Sb", "Ga", "Sb", "Al", "Sb", "Sb", "Al", "Sb", "Sb", "Al", "Al", "Ga", "Ga", "Sb", "Sb", "Ga", "Ga", "Sb", "Sb", "Al", "Sb", "Sb", "Al", "Al", "Al", "Sb", "Sb", "Sb", "Sb", "Sb", "Ga", "Ga", "Sb", "Ga", "Ga", "Al", "Al", "Al", "Ga", "Al", "Al", "Al", "Al", "Al", "Al", "Al", "Al", "Al", "Al", "Al", "Al", "Al", "Al", "Al", "Al", "Al", "Al", "Al", "Al", "Al", "Al", "Al", "Al", "Al", "Al", "Al", "Al", "Al", "Al", "Al", "Al", "Al", "Al", "Al", "Al", "Al", "Al", "Al", "Al", "Al", "Al", "Al", "Al", "Al", "Al", "Al", "Al", "Al", "Al"], "cartesian_positions_angstrom": [[6.551, 1.676, -17.05], [0.739, 1.677, -17.038], [3.647, 1.678, -17.042], [3.65, 5.786, -17.063], [0.738, 5.785, -17.073], [6.553, 5.792, -17.072], [6.55, 9.87, -16.929], [0.738, 9.895, -16.872], [3.646, 9.896, -16.869], [2.188, 3.708, -15.61], [8.001, 3.732, -15.592], [5.091, 3.734, -15.592], [2.187, 7.825, -15.533], [5.044, 7.859, -15.521], [8.05, 7.862, -15.522], [2.187, 11.9, -15.5], [7.968, 11.945, -15.485], [5.13, 11.938, -15.473], [3.612, 5.704, -14.359], [0.759, 5.704, -14.364], [6.545, 1.791, -14.344], [0.714, 1.71, -14.333], [3.66, 1.707, -14.335], [6.547, 5.791, -14.349], [6.545, 9.75, -14.134], [0.719, 9.988, -14.011], [3.647, 9.982, -14.011], [4.328, 11.783, -12.149], [0.042, 11.783, -12.144], [2.187, 8.189, -12.092], [0.04, 6.417, -12.044], [4.329, 6.415, -12.041], [2.188, 1.335, -12.003], [6.543, 7.98, -11.955], [6.547, 1.085, -11.82], [8.71, 4.662, -9.966], [4.373, 4.66, -9.965], [6.541, 3.051, -9.938], [2.182, 3.11, -9.94], [2.184, 9.261, -9.663], [4.345, 10.755, -9.653], [0.024, 10.753, -9.65], [6.541, 9.289, -9.641], [2.182, 1.621, -7.681], [8.715, 6.087, -7.665], [4.366, 6.087, -7.665], [6.54, 1.614, -7.66], [2.184, 7.608, -7.603], [4.359, 0.08, -7.585], [6.542, 7.621, -7.592], [8.721, 0.081, -7.584], [8.716, 10.772, -5.448], [6.537, 9.228, -5.448], [8.716, 4.62, -5.448], [6.537, 3.076, -5.448], [4.358, 10.772, -5.448], [2.179, 9.228, -5.448], [4.358, 4.62, -5.448], [2.179, 3.076, -5.448], [8.716, 0.0, -3.269], [6.537, 7.684, -3.269], [8.716, 6.152, -3.269], [6.537, 1.532, -3.269], [4.358, 0.0, -3.269], [2.179, 7.684, -3.269], [4.358, 6.152, -3.269], [2.179, 1.532, -3.269], [8.716, 10.772, -1.09], [6.537, 9.228, -1.09], [8.716, 4.62, -1.09], [6.537, 3.076, -1.09], [4.358, 10.772, -1.09], [2.179, 9.228, -1.09], [4.358, 4.62, -1.09], [2.179, 3.076, -1.09], [8.716, 0.0, 1.09], [6.537, 7.684, 1.09], [8.716, 6.152, 1.09], [6.537, 1.532, 1.09], [4.358, 0.0, 1.09], [2.179, 7.684, 1.09], [4.358, 6.152, 1.09], [2.179, 1.532, 1.09], [8.716, 10.772, 3.269], [6.537, 9.228, 3.269], [8.716, 4.62, 3.269], [6.537, 3.076, 3.269], [4.358, 10.772, 3.269], [2.179, 9.228, 3.269], [4.358, 4.62, 3.269], [2.179, 3.076, 3.269], [8.716, 0.0, 5.448], [6.537, 7.684, 5.448], [8.716, 6.152, 5.448], [6.537, 1.532, 5.448], [4.358, 0.0, 5.448], [2.179, 7.684, 5.448], [4.358, 6.152, 5.448], [2.179, 1.532, 5.448], [6.532, 3.082, 7.608], [4.353, 4.595, 7.618], [8.713, 4.595, 7.619], [2.174, 3.075, 7.622], [0.004, 10.776, 7.634], [4.351, 10.777, 7.636], [6.534, 9.224, 7.625], [2.177, 9.206, 7.643], [8.712, 0.086, 9.764], [4.352, 0.085, 9.768], [6.534, 7.605, 9.758], [2.176, 7.579, 9.784], [8.704, 6.064, 9.838], [4.363, 6.063, 9.837], [6.533, 1.621, 9.83], [2.175, 1.623, 9.858], [6.528, 9.281, 11.796], [0.015, 10.738, 11.818], [4.327, 10.741, 11.825], [2.172, 9.238, 11.837], [6.532, 3.032, 12.121], [2.172, 3.098, 12.122], [4.365, 4.642, 12.141], [8.698, 4.645, 12.142], [6.532, 1.067, 14.009], [6.526, 7.988, 14.115], [2.17, 1.313, 14.182], [4.328, 6.407, 14.202], [0.01, 6.413, 14.202], [2.176, 8.168, 14.271], [0.031, 11.768, 14.304], [4.313, 11.772, 14.315], [3.639, 9.975, 16.181], [0.699, 9.984, 16.181], [6.53, 9.733, 16.309], [6.535, 5.752, 16.483], [3.645, 1.668, 16.529], [0.708, 1.677, 16.527], [6.534, 1.756, 16.54], [0.753, 5.672, 16.508], [3.6, 5.673, 16.512], [5.118, 11.915, 17.677], [7.957, 11.921, 17.682], [2.177, 11.876, 17.693], [8.04, 7.837, 17.675], [5.031, 7.835, 17.677], [2.177, 7.807, 17.683], [5.077, 3.704, 17.77], [7.991, 3.706, 17.768], [2.178, 3.678, 17.783], [3.634, 9.878, 19.043], [0.727, 9.877, 19.044], [6.539, 9.854, 19.101], [6.537, 5.769, 19.196], [0.725, 5.757, 19.2], [3.634, 5.758, 19.206], [3.635, 1.649, 19.251], [0.724, 1.649, 19.243], [6.537, 1.648, 19.266], [2.18, 7.826, 20.478], [2.183, 3.707, 20.55], [2.18, 11.892, 20.498], [8.0, 7.829, 20.472], [7.989, 3.712, 20.557], [7.992, 11.896, 20.51], [5.08, 7.828, 20.471], [5.089, 3.714, 20.56], [5.086, 11.898, 20.508], [0.731, 5.76, 21.911], [0.725, 1.653, 21.969], [0.73, 9.872, 21.842], [6.542, 5.768, 21.911], [6.538, 1.649, 22.005], [6.537, 9.867, 21.856], [3.63, 5.763, 21.921], [3.638, 1.653, 21.99], [3.636, 9.867, 21.834], [7.99, 3.692, 23.356], [7.986, 11.924, 23.332], [7.992, 7.821, 23.277], [5.086, 3.686, 23.364], [5.083, 11.921, 23.326], [5.086, 7.818, 23.281], [2.18, 3.689, 23.351], [2.185, 11.928, 23.33], [2.179, 7.823, 23.277]]}, "structure_relaxed_in_r2scan": {"lattice_angstrom": [[8.716, 0.0, 0.0], [0.0, 12.304, 0.0], [2.878, 4.085, 41.637]], "species": ["Al", "Al", "Al", "Al", "Al", "Al", "Al", "Al", "Al", "Al", "Al", "Al", "Al", "Al", "Al", "Al", "Al", "Al", "Al", "Al", "Al", "Al", "Al", "Ga", "Al", "Al", "Al", "Ga", "Ga", "Sb", "Ga", "Ga", "Sb", "Sb", "Sb", "Sb", "Sb", "Al", "Al", "Al", "Sb", "Sb", "Al", "Sb", "Ga", "Ga", "Sb", "Sb", "Ga", "Sb", "Ga", "Sb", "Al", "Sb", "Al", "Sb", "Al", "Sb", "Al", "Ga", "Sb", "Ga", "Sb", "Ga", "Sb", "Ga", "Sb", "Sb", "Al", "Sb", "Al", "Sb", "Al", "Sb", "Al", "Ga", "Sb", "Ga", "Sb", "Ga", "Sb", "Ga", "Sb", "Sb", "Al", "Sb", "Al", "Sb", "Al", "Sb", "Al", "Ga", "Sb", "Ga", "Sb", "Ga", "Sb", "Ga", "Sb", "Al", "Sb", "Sb", "Al", "Sb", "Sb", "Al", "Al", "Ga", "Ga", "Sb", "Sb", "Ga", "Ga", "Sb", "Sb", "Al", "Sb", "Sb", "Al", "Al", "Al", "Sb", "Sb", "Sb", "Sb", "Sb", "Ga", "Ga", "Sb", "Ga", "Ga", "Al", "Al", "Al", "Ga", "Al", "Al", "Al", "Al", "Al", "Al", "Al", "Al", "Al", "Al", "Al", "Al", "Al", "Al", "Al", "Al", "Al", "Al", "Al", "Al", "Al", "Al", "Al", "Al", "Al", "Al", "Al", "Al", "Al", "Al", "Al", "Al", "Al", "Al", "Al", "Al", "Al", "Al", "Al", "Al", "Al", "Al", "Al", "Al", "Al", "Al", "Al", "Al", "Al", "Al"], "cartesian_positions_angstrom": [[6.565, 1.673, -17.04], [0.754, 1.665, -17.043], [3.65, 1.662, -17.044], [3.675, 5.76, -17.069], [0.735, 5.75, -17.072], [6.558, 5.774, -17.094], [6.551, 9.876, -16.935], [0.748, 9.878, -16.886], [3.655, 9.878, -16.887], [2.192, 3.682, -15.654], [8.018, 3.721, -15.64], [5.098, 3.718, -15.638], [2.202, 7.777, -15.569], [5.05, 7.826, -15.54], [8.056, 7.817, -15.548], [2.192, 11.906, -15.518], [7.976, 11.979, -15.517], [5.146, 11.958, -15.507], [3.622, 5.648, -14.344], [0.775, 5.656, -14.347], [6.556, 1.82, -14.322], [0.712, 1.746, -14.322], [3.673, 1.733, -14.332], [6.56, 5.72, -14.375], [6.55, 9.706, -14.13], [0.699, 10.014, -14.01], [3.694, 10.01, -14.023], [4.28, 11.793, -12.133], [0.062, 11.794, -12.138], [2.155, 8.229, -12.112], [0.049, 6.408, -12.032], [4.289, 6.422, -12.028], [2.176, 1.372, -11.986], [6.53, 7.955, -11.964], [6.528, 1.066, -11.813], [8.702, 4.664, -9.948], [4.369, 4.671, -9.946], [6.533, 3.048, -9.936], [2.18, 3.13, -9.901], [2.17, 9.261, -9.649], [4.335, 10.761, -9.655], [0.009, 10.766, -9.655], [6.533, 9.275, -9.649], [2.179, 1.605, -7.67], [8.705, 6.086, -7.662], [4.367, 6.087, -7.66], [6.536, 1.611, -7.654], [2.177, 7.595, -7.598], [4.361, 0.082, -7.585], [6.536, 7.621, -7.587], [8.711, 0.083, -7.584], [8.716, 10.772, -5.448], [6.537, 9.228, -5.448], [8.716, 4.62, -5.448], [6.537, 3.076, -5.448], [4.358, 10.772, -5.448], [2.179, 9.228, -5.448], [4.358, 4.62, -5.448], [2.179, 3.076, -5.448], [8.716, 0.0, -3.269], [6.537, 7.684, -3.269], [8.716, 6.152, -3.269], [6.537, 1.532, -3.269], [4.358, 0.0, -3.269], [2.179, 7.684, -3.269], [4.358, 6.152, -3.269], [2.179, 1.532, -3.269], [8.716, 10.772, -1.09], [6.537, 9.228, -1.09], [8.716, 4.62, -1.09], [6.537, 3.076, -1.09], [4.358, 10.772, -1.09], [2.179, 9.228, -1.09], [4.358, 4.62, -1.09], [2.179, 3.076, -1.09], [8.716, 0.0, 1.09], [6.537, 7.684, 1.09], [8.716, 6.152, 1.09], [6.537, 1.532, 1.09], [4.358, 0.0, 1.09], [2.179, 7.684, 1.09], [4.358, 6.152, 1.09], [2.179, 1.532, 1.09], [8.716, 10.772, 3.269], [6.537, 9.228, 3.269], [8.716, 4.62, 3.269], [6.537, 3.076, 3.269], [4.358, 10.772, 3.269], [2.179, 9.228, 3.269], [4.358, 4.62, 3.269], [2.179, 3.076, 3.269], [8.716, 0.0, 5.448], [6.537, 7.684, 5.448], [8.716, 6.152, 5.448], [6.537, 1.532, 5.448], [4.358, 0.0, 5.448], [2.179, 7.684, 5.448], [4.358, 6.152, 5.448], [2.179, 1.532, 5.448], [6.536, 3.092, 7.608], [4.356, 4.61, 7.616], [8.715, 4.611, 7.616], [2.177, 3.083, 7.623], [0.003, 10.788, 7.636], [4.352, 10.788, 7.635], [6.536, 9.232, 7.625], [2.177, 9.212, 7.648], [8.709, 0.1, 9.764], [4.363, 0.101, 9.761], [6.534, 7.612, 9.755], [2.177, 7.575, 9.784], [8.699, 6.072, 9.835], [4.369, 6.071, 9.836], [6.536, 1.63, 9.829], [2.178, 1.617, 9.852], [6.534, 9.278, 11.805], [0.013, 10.766, 11.819], [4.339, 10.767, 11.814], [2.178, 9.261, 11.817], [6.532, 3.044, 12.126], [2.175, 3.128, 12.093], [4.367, 4.665, 12.131], [8.698, 4.664, 12.128], [6.53, 1.059, 14.01], [6.537, 7.971, 14.123], [2.169, 1.353, 14.168], [4.304, 6.434, 14.198], [0.05, 6.423, 14.204], [2.176, 8.241, 14.283], [0.071, 11.782, 14.302], [4.28, 11.786, 14.295], [3.687, 10.019, 16.188], [0.667, 10.014, 16.196], [6.539, 9.703, 16.301], [6.531, 5.679, 16.516], [3.64, 1.674, 16.542], [0.709, 1.68, 16.536], [6.528, 1.771, 16.534], [0.78, 5.602, 16.489], [3.59, 5.617, 16.492], [5.116, 11.954, 17.728], [7.944, 11.94, 17.724], [2.172, 11.893, 17.726], [8.052, 7.819, 17.699], [5.026, 7.842, 17.695], [2.167, 7.749, 17.728], [5.069, 3.687, 17.811], [8.002, 3.68, 17.806], [2.179, 3.638, 17.841], [3.623, 9.87, 19.068], [0.726, 9.868, 19.069], [6.533, 9.872, 19.114], [6.538, 5.749, 19.226], [0.708, 5.735, 19.2], [3.644, 5.742, 19.21], [3.618, 1.641, 19.274], [0.734, 1.646, 19.264], [6.533, 1.651, 19.258], [2.174, 7.807, 20.479], [2.177, 3.694, 20.571], [2.171, 11.892, 20.495], [8.001, 7.815, 20.455], [7.991, 3.698, 20.566], [7.977, 11.896, 20.509], [5.08, 7.816, 20.456], [5.087, 3.7, 20.561], [5.095, 11.911, 20.514], [0.718, 5.753, 21.902], [0.719, 1.651, 21.972], [0.724, 9.863, 21.822], [6.542, 5.755, 21.915], [6.533, 1.641, 21.991], [6.543, 9.859, 21.841], [3.632, 5.756, 21.908], [3.634, 1.647, 21.992], [3.632, 9.855, 21.83], [7.994, 3.697, 23.337], [7.983, 11.903, 23.323], [7.983, 7.811, 23.25], [5.085, 3.683, 23.347], [5.081, 11.9, 23.311], [5.087, 7.802, 23.25], [2.163, 3.694, 23.343], [2.183, 11.91, 23.331], [2.185, 7.82, 23.25]]}}, {"contact_face": "(100)", "contact_strains_percent": [3.5, -2.5], "area_angstrom2": 80.4, "formula": "Al86Ga21Sb39", "electron_barrier_eV": 0.4, "hole_barrier_eV": 0.44, "interface_energy_J_per_m2": 1.0, "k_mesh": [4, 2, 1], "largest_force_eV_per_angstrom": 0.032, "relaxation_settled": true, "thickest_mixed_layer_angstrom": 0.0, "contact_atoms": 68, "contact_atoms_over_3.6_angstrom_from_the_semiconductors": 50, "structure_from_the_learned_potential": {"lattice_angstrom": [[0.0, 6.152, 0.0], [-13.075, 0.0, 0.0], [0.861, 1.19, 42.647]], "species": ["Al", "Al", "Al", "Al", "Al", "Al", "Al", "Al", "Al", "Al", "Al", "Al", "Al", "Al", "Al", "Al", "Al", "Al", "Al", "Ga", "Sb", "Sb", "Ga", "Ga", "Sb", "Al", "Sb", "Al", "Sb", "Sb", "Al", "Sb", "Sb", "Ga", "Ga", "Sb", "Ga", "Sb", "Al", "Sb", "Al", "Sb", "Al", "Ga", "Sb", "Ga", "Sb", "Ga", "Sb", "Sb", "Al", "Sb", "Al", "Sb", "Al", "Ga", "Sb", "Ga", "Sb", "Ga", "Sb", "Sb", "Al", "Sb", "Al", "Sb", "Al", "Ga", "Sb", "Ga", "Sb", "Ga", "Sb", "Sb", "Al", "Al", "Sb", "Al", "Sb", "Ga", "Sb", "Sb", "Ga", "Ga", "Sb", "Al", "Sb", "Al", "Sb", "Al", "Sb", "Sb", "Ga", "Sb", "Sb", "Ga", "Ga", "Al", "Al", "Al", "Al", "Al", "Al", "Al", "Al", "Al", "Al", "Al", "Al", "Al", "Al", "Al", "Al", "Al", "Al", "Al", "Al", "Al", "Al", "Al", "Al", "Al", "Al", "Al", "Al", "Al", "Al", "Al", "Al", "Al", "Al", "Al", "Al", "Al", "Al", "Al", "Al", "Al", "Al", "Al", "Al", "Al", "Al", "Al", "Al", "Al"], "cartesian_positions_angstrom": [[-9.975, 3.852, -16.408], [-0.837, 5.062, -16.292], [-6.102, 2.542, -16.277], [-3.46, 3.826, -16.253], [-2.19, 1.42, -16.245], [-4.794, 0.149, -16.219], [-12.575, 2.668, -16.189], [-7.33, 5.075, -16.145], [-11.259, 0.166, -16.141], [-8.657, 1.3, -16.123], [-0.275, 0.811, -14.422], [-2.808, 5.664, -14.347], [-10.521, 2.28, -14.314], [-9.39, 5.295, -14.259], [-5.329, 4.465, -14.266], [-4.243, 2.006, -14.267], [-7.781, 3.067, -14.215], [-1.566, 3.267, -14.194], [-12.146, 4.545, -14.142], [-4.504, 5.951, -12.2], [-6.592, 1.602, -12.15], [-2.178, 1.498, -12.057], [-12.906, 6.013, -12.001], [-8.727, 6.111, -11.961], [-10.858, 1.576, -11.773], [-6.52, 3.035, -9.871], [-4.377, 4.619, -9.853], [-2.215, 3.07, -9.84], [-8.663, 4.613, -9.771], [-0.041, 4.608, -9.758], [-10.884, 3.177, -9.693], [-6.518, 1.552, -7.653], [-2.203, 1.554, -7.649], [-4.365, 6.142, -7.638], [-8.686, 6.168, -7.61], [-10.887, 1.527, -7.614], [-0.022, 0.035, -7.603], [-8.716, 4.62, -5.448], [-10.896, 3.076, -5.448], [-4.358, 4.62, -5.448], [-6.537, 3.076, -5.448], [0.0, 4.62, -5.448], [-2.179, 3.076, -5.448], [-8.716, 0.0, -3.269], [-10.896, 1.532, -3.269], [-4.358, 0.0, -3.269], [-6.537, 1.532, -3.269], [0.0, 0.0, -3.269], [-2.179, 1.532, -3.269], [-8.716, 4.62, -1.09], [-10.896, 3.076, -1.09], [-4.358, 4.62, -1.09], [-6.537, 3.076, -1.09], [0.0, 4.62, -1.09], [-2.179, 3.076, -1.09], [-8.716, 0.0, 1.09], [-10.896, 1.532, 1.09], [-4.358, 0.0, 1.09], [-6.537, 1.532, 1.09], [0.0, 0.0, 1.09], [-2.179, 1.532, 1.09], [-8.716, 4.62, 3.269], [-10.896, 3.076, 3.269], [-4.358, 4.62, 3.269], [-6.537, 3.076, 3.269], [0.0, 4.62, 3.269], [-2.179, 3.076, 3.269], [-8.716, 0.0, 5.448], [-10.896, 1.532, 5.448], [-4.358, 0.0, 5.448], [-6.537, 1.532, 5.448], [0.0, 0.0, 5.448], [-2.179, 1.532, 5.448], [-4.354, 4.602, 7.615], [-6.544, 3.078, 7.614], [-2.17, 3.072, 7.618], [-13.066, 4.606, 7.631], [-10.893, 3.068, 7.627], [-8.722, 4.614, 7.636], [-4.363, 6.157, 9.769], [-6.547, 1.526, 9.786], [-2.155, 1.506, 9.79], [-8.731, 6.153, 9.815], [-13.048, 6.122, 9.821], [-10.9, 1.541, 9.831], [-2.137, 3.127, 11.892], [-4.356, 4.579, 11.914], [-6.566, 3.107, 11.922], [-8.731, 4.634, 12.022], [-10.873, 3.061, 12.022], [-13.032, 4.633, 12.053], [-6.583, 1.52, 14.036], [-4.43, 6.109, 14.058], [-2.296, 1.585, 14.083], [-10.751, 1.503, 14.279], [-0.047, 6.046, 14.383], [-8.586, 5.879, 14.416], [-3.111, 3.096, 16.357], [-7.471, 4.575, 16.385], [-0.524, 4.399, 16.409], [-9.86, 3.18, 16.407], [-4.689, 5.306, 16.443], [-5.826, 2.298, 16.47], [-11.004, 5.584, 16.504], [-12.446, 1.934, 16.546], [-1.83, 0.638, 16.626], [-6.549, 0.173, 18.3], [-7.882, 2.575, 18.311], [-3.945, 1.298, 18.317], [-2.633, 4.974, 18.4], [-10.419, 1.34, 18.401], [-11.746, 3.771, 18.457], [-13.01, 0.044, 18.48], [-1.301, 2.581, 18.469], [-9.116, 5.096, 18.474], [-5.219, 3.817, 18.591], [-4.549, 5.678, 20.429], [-3.25, 3.148, 20.425], [-1.948, 0.705, 20.392], [-7.174, 4.421, 20.399], [-5.893, 1.912, 20.421], [-11.093, 5.648, 20.458], [-9.764, 3.195, 20.413], [-8.466, 0.738, 20.417], [-0.642, 4.397, 20.465], [-12.37, 1.953, 20.43], [-5.209, 3.795, 22.403], [-3.914, 1.331, 22.416], [-2.601, 5.023, 22.41], [-7.812, 2.592, 22.408], [-6.525, 0.082, 22.417], [-11.737, 3.796, 22.437], [-10.426, 1.343, 22.422], [-9.132, 5.025, 22.435], [-1.283, 2.547, 22.435], [-13.061, 0.118, 22.422], [-5.873, 1.93, 24.409], [-4.571, 5.626, 24.422], [-3.247, 3.176, 24.392], [-8.444, 0.762, 24.387], [-7.159, 4.403, 24.434], [-12.393, 1.964, 24.457], [-11.086, 5.672, 24.407], [-9.789, 3.148, 24.428], [-1.975, 0.713, 24.421], [-0.621, 4.412, 24.398]]}, "structure_relaxed_in_r2scan": {"lattice_angstrom": [[0.0, 6.152, 0.0], [-13.075, 0.0, 0.0], [0.967, 1.158, 42.832]], "species": ["Al", "Al", "Al", "Al", "Al", "Al", "Al", "Al", "Al", "Al", "Al", "Al", "Al", "Al", "Al", "Al", "Al", "Al", "Al", "Ga", "Sb", "Sb", "Ga", "Ga", "Sb", "Al", "Sb", "Al", "Sb", "Sb", "Al", "Sb", "Sb", "Ga", "Ga", "Sb", "Ga", "Sb", "Al", "Sb", "Al", "Sb", "Al", "Ga", "Sb", "Ga", "Sb", "Ga", "Sb", "Sb", "Al", "Sb", "Al", "Sb", "Al", "Ga", "Sb", "Ga", "Sb", "Ga", "Sb", "Sb", "Al", "Sb", "Al", "Sb", "Al", "Ga", "Sb", "Ga", "Sb", "Ga", "Sb", "Sb", "Al", "Al", "Sb", "Al", "Sb", "Ga", "Sb", "Sb", "Ga", "Ga", "Sb", "Al", "Sb", "Al", "Sb", "Al", "Sb", "Sb", "Ga", "Sb", "Sb", "Ga", "Ga", "Al", "Al", "Al", "Al", "Al", "Al", "Al", "Al", "Al", "Al", "Al", "Al", "Al", "Al", "Al", "Al", "Al", "Al", "Al", "Al", "Al", "Al", "Al", "Al", "Al", "Al", "Al", "Al", "Al", "Al", "Al", "Al", "Al", "Al", "Al", "Al", "Al", "Al", "Al", "Al", "Al", "Al", "Al", "Al", "Al", "Al", "Al", "Al", "Al"], "cartesian_positions_angstrom": [[-10.013, 3.847, -16.435], [-0.858, 5.072, -16.302], [-6.149, 2.567, -16.297], [-3.514, 3.85, -16.286], [-2.22, 1.438, -16.258], [-4.828, 0.158, -16.234], [-12.598, 2.669, -16.189], [-7.387, 5.084, -16.173], [-11.308, 0.187, -16.144], [-8.688, 1.336, -16.146], [-0.31, 0.827, -14.38], [-2.86, 5.666, -14.317], [-10.523, 2.324, -14.274], [-9.417, 5.333, -14.281], [-5.387, 4.501, -14.251], [-4.283, 2.035, -14.248], [-7.804, 3.069, -14.199], [-1.628, 3.257, -14.183], [-12.182, 4.558, -14.147], [-4.512, 5.917, -12.184], [-6.559, 1.615, -12.146], [-2.134, 1.497, -12.038], [-12.879, 5.984, -11.989], [-8.668, 6.068, -11.992], [-10.813, 1.518, -11.754], [-6.499, 3.029, -9.852], [-4.351, 4.62, -9.83], [-2.186, 3.07, -9.807], [-8.643, 4.612, -9.779], [-0.009, 4.6, -9.749], [-10.856, 3.157, -9.702], [-6.512, 1.534, -7.638], [-2.188, 1.531, -7.63], [-4.355, 6.138, -7.632], [-8.678, 6.155, -7.62], [-10.873, 1.518, -7.606], [-0.003, 0.027, -7.606], [-8.716, 4.62, -5.448], [-10.896, 3.076, -5.448], [-4.358, 4.62, -5.448], [-6.537, 3.076, -5.448], [0.0, 4.62, -5.448], [-2.179, 3.076, -5.448], [-8.716, 0.0, -3.269], [-10.896, 1.532, -3.269], [-4.358, 0.0, -3.269], [-6.537, 1.532, -3.269], [0.0, 0.0, -3.269], [-2.179, 1.532, -3.269], [-8.716, 4.62, -1.09], [-10.896, 3.076, -1.09], [-4.358, 4.62, -1.09], [-6.537, 3.076, -1.09], [0.0, 4.62, -1.09], [-2.179, 3.076, -1.09], [-8.716, 0.0, 1.09], [-10.896, 1.532, 1.09], [-4.358, 0.0, 1.09], [-6.537, 1.532, 1.09], [0.0, 0.0, 1.09], [-2.179, 1.532, 1.09], [-8.716, 4.62, 3.269], [-10.896, 3.076, 3.269], [-4.358, 4.62, 3.269], [-6.537, 3.076, 3.269], [0.0, 4.62, 3.269], [-2.179, 3.076, 3.269], [-8.716, 0.0, 5.448], [-10.896, 1.532, 5.448], [-4.358, 0.0, 5.448], [-6.537, 1.532, 5.448], [0.0, 0.0, 5.448], [-2.179, 1.532, 5.448], [-4.371, 4.625, 7.614], [-6.557, 3.09, 7.611], [-2.188, 3.086, 7.611], [-13.086, 4.626, 7.629], [-10.908, 3.086, 7.615], [-8.736, 4.632, 7.631], [-4.395, 6.179, 9.77], [-6.577, 1.54, 9.774], [-2.192, 1.527, 9.773], [-8.752, 6.171, 9.809], [-13.081, 6.165, 9.802], [-10.923, 1.551, 9.793], [-2.179, 3.174, 11.856], [-4.411, 4.594, 11.891], [-6.613, 3.105, 11.923], [-8.765, 4.662, 11.997], [-10.921, 3.112, 11.952], [-13.079, 4.684, 12.02], [-6.668, 1.502, 14.039], [-4.489, 6.109, 14.031], [-2.363, 1.604, 14.002], [-10.776, 1.58, 14.193], [-0.071, 6.068, 14.369], [-8.693, 5.834, 14.429], [-3.086, 3.09, 16.294], [-7.433, 4.581, 16.362], [-0.524, 4.39, 16.369], [-9.85, 3.157, 16.345], [-4.688, 5.322, 16.422], [-5.821, 2.273, 16.441], [-11.015, 5.557, 16.414], [-12.425, 1.934, 16.486], [-1.826, 0.612, 16.532], [-6.556, 0.158, 18.304], [-7.887, 2.556, 18.256], [-3.92, 1.292, 18.274], [-2.64, 4.963, 18.378], [-10.425, 1.318, 18.344], [-11.734, 3.761, 18.44], [-13.021, 0.026, 18.459], [-1.315, 2.556, 18.44], [-9.118, 5.058, 18.442], [-5.222, 3.814, 18.57], [-4.515, 5.651, 20.459], [-3.244, 3.145, 20.431], [-1.933, 0.7, 20.406], [-7.175, 4.399, 20.417], [-5.873, 1.915, 20.453], [-11.079, 5.624, 20.482], [-9.756, 3.163, 20.391], [-8.447, 0.71, 20.429], [-0.636, 4.384, 20.466], [-12.369, 1.929, 20.452], [-5.17, 3.792, 22.488], [-3.869, 1.323, 22.473], [-2.571, 5.008, 22.477], [-7.782, 2.576, 22.493], [-6.514, 0.071, 22.472], [-11.714, 3.777, 22.506], [-10.419, 1.323, 22.49], [-9.115, 5.009, 22.488], [-1.252, 2.53, 22.492], [-13.042, 0.112, 22.504], [-5.844, 1.938, 24.525], [-4.529, 5.632, 24.562], [-3.205, 3.17, 24.504], [-8.403, 0.73, 24.506], [-7.118, 4.39, 24.546], [-12.342, 1.944, 24.593], [-11.038, 5.65, 24.544], [-9.762, 3.14, 24.517], [-1.919, 0.71, 24.547], [-0.567, 4.394, 24.538]]}}, {"contact_face": "(110)", "contact_strains_percent": [2.9, 2.7], "area_angstrom2": 107.2, "formula": "Al101Ga29Sb52", "electron_barrier_eV": 0.46, "hole_barrier_eV": 0.39, "interface_energy_J_per_m2": 0.91, "k_mesh": [4, 2, 1], "largest_force_eV_per_angstrom": 0.037, "relaxation_settled": true, "thickest_mixed_layer_angstrom": 0.0, "contact_atoms": 77, "contact_atoms_over_3.6_angstrom_from_the_semiconductors": 46, "structure_from_the_learned_potential": {"lattice_angstrom": [[8.716, 0.0, 0.0], [0.0, 12.304, 0.0], [-3.525, 1.19, 41.192]], "species": ["Al", "Al", "Al", "Al", "Al", "Al", "Al", "Al", "Al", "Al", "Al", "Al", "Al", "Al", "Al", "Al", "Al", "Al", "Al", "Al", "Al", "Al", "Ga", "Al", "Al", "Ga", "Al", "Al", "Sb", "Sb", "Ga", "Sb", "Ga", "Ga", "Sb", "Sb", "Sb", "Al", "Al", "Al", "Sb", "Al", "Sb", "Sb", "Ga", "Sb", "Ga", "Ga", "Sb", "Sb", "Ga", "Sb", "Al", "Sb", "Al", "Sb", "Al", "Sb", "Al", "Ga", "Sb", "Ga", "Sb", "Ga", "Sb", "Ga", "Sb", "Sb", "Al", "Sb", "Al", "Sb", "Al", "Sb", "Al", "Ga", "Sb", "Ga", "Sb", "Ga", "Sb", "Ga", "Sb", "Sb", "Al", "Sb", "Al", "Sb", "Al", "Sb", "Al", "Ga", "Sb", "Ga", "Sb", "Ga", "Sb", "Ga", "Sb", "Al", "Sb", "Al", "Sb", "Sb", "Al", "Al", "Sb", "Ga", "Sb", "Ga", "Sb", "Sb", "Ga", "Ga", "Sb", "Sb", "Al", "Al", "Al", "Sb", "Al", "Sb", "Sb", "Sb", "Ga", "Sb", "Sb", "Sb", "Ga", "Al", "Ga", "Al", "Al", "Al", "Ga", "Al", "Al", "Al", "Al", "Al", "Al", "Al", "Al", "Al", "Al", "Al", "Al", "Al", "Al", "Al", "Al", "Al", "Al", "Al", "Al", "Al", "Al", "Al", "Al", "Al", "Al", "Al", "Al", "Al", "Al", "Al", "Al", "Al", "Al", "Al", "Al", "Al", "Al", "Al", "Al", "Al", "Al", "Al", "Al", "Al", "Al", "Al"], "cartesian_positions_angstrom": [[7.739, 8.317, -17.185], [8.681, 5.61, -17.13], [0.986, 2.883, -17.108], [5.839, 1.492, -17.038], [2.919, 9.693, -17.07], [4.839, 4.242, -17.037], [1.938, 0.132, -17.036], [3.835, 6.96, -16.972], [6.774, 11.066, -16.937], [0.555, 10.14, -15.788], [5.235, 8.959, -15.742], [6.295, 6.318, -15.688], [7.308, 3.603, -15.68], [8.256, 0.927, -15.624], [2.428, 4.92, -15.626], [1.405, 7.531, -15.634], [3.392, 2.216, -15.604], [4.373, 11.881, -15.544], [7.612, 8.396, -14.42], [0.025, 5.458, -14.378], [5.772, 1.9, -14.329], [1.063, 2.866, -14.338], [4.812, 4.451, -14.319], [1.778, 12.105, -14.326], [2.844, 9.582, -14.248], [7.678, 11.175, -14.071], [5.365, 10.208, -13.42], [4.437, 6.062, -12.262], [2.3, 7.776, -12.169], [2.144, 1.523, -12.091], [0.04, 6.283, -12.016], [6.494, 7.82, -11.97], [4.405, 12.145, -11.985], [8.668, 12.198, -11.96], [6.532, 1.488, -11.821], [4.33, 4.68, -9.912], [0.016, 4.669, -9.857], [2.179, 3.096, -9.85], [2.238, 9.155, -9.847], [6.512, 3.179, -9.792], [0.052, 10.698, -9.776], [6.517, 9.284, -9.73], [4.321, 10.78, -9.68], [2.176, 1.571, -7.653], [4.343, 6.143, -7.645], [6.558, 1.568, -7.649], [0.016, 12.304, -7.636], [8.727, 6.143, -7.626], [2.177, 7.68, -7.632], [6.537, 7.665, -7.619], [4.359, 0.057, -7.573], [8.716, 10.772, -5.448], [6.537, 9.228, -5.448], [8.716, 4.62, -5.448], [6.537, 3.076, -5.448], [4.358, 10.772, -5.448], [2.179, 9.228, -5.448], [4.358, 4.62, -5.448], [2.179, 3.076, -5.448], [8.716, 0.0, -3.269], [6.537, 7.684, -3.269], [8.716, 6.152, -3.269], [6.537, 1.532, -3.269], [4.358, 0.0, -3.269], [2.179, 7.684, -3.269], [4.358, 6.152, -3.269], [2.179, 1.532, -3.269], [8.716, 10.772, -1.09], [6.537, 9.228, -1.09], [8.716, 4.62, -1.09], [6.537, 3.076, -1.09], [4.358, 10.772, -1.09], [2.179, 9.228, -1.09], [4.358, 4.62, -1.09], [2.179, 3.076, -1.09], [8.716, 0.0, 1.09], [6.537, 7.684, 1.09], [8.716, 6.152, 1.09], [6.537, 1.532, 1.09], [4.358, 0.0, 1.09], [2.179, 7.684, 1.09], [4.358, 6.152, 1.09], [2.179, 1.532, 1.09], [8.716, 10.772, 3.269], [6.537, 9.228, 3.269], [8.716, 4.62, 3.269], [6.537, 3.076, 3.269], [4.358, 10.772, 3.269], [2.179, 9.228, 3.269], [4.358, 4.62, 3.269], [2.179, 3.076, 3.269], [8.716, 0.0, 5.448], [6.537, 7.684, 5.448], [8.716, 6.152, 5.448], [6.537, 1.532, 5.448], [4.358, 0.0, 5.448], [2.179, 7.684, 5.448], [4.358, 6.152, 5.448], [2.179, 1.532, 5.448], [2.181, 3.087, 7.608], [4.346, 10.741, 7.612], [6.538, 3.097, 7.604], [8.716, 10.75, 7.618], [0.006, 4.624, 7.638], [6.534, 9.211, 7.633], [2.166, 9.202, 7.637], [4.354, 4.63, 7.648], [4.361, 0.022, 9.742], [6.546, 1.515, 9.741], [0.019, 12.294, 9.784], [2.183, 1.557, 9.783], [6.532, 7.655, 9.819], [4.325, 6.154, 9.853], [8.705, 6.12, 9.856], [2.15, 7.693, 9.858], [4.428, 10.814, 11.919], [6.464, 3.026, 11.912], [6.57, 9.253, 11.938], [2.24, 9.314, 11.985], [0.009, 10.803, 11.999], [2.18, 3.062, 11.992], [8.661, 4.542, 12.028], [4.342, 4.633, 12.056], [2.2, 1.298, 14.017], [8.542, 0.086, 14.182], [6.369, 1.651, 14.206], [6.534, 7.91, 14.277], [2.644, 7.976, 14.318], [4.416, 12.055, 14.326], [4.605, 5.942, 14.439], [7.997, 5.552, 14.46], [6.357, 3.966, 15.765], [0.295, 8.151, 15.803], [4.011, 9.882, 15.789], [1.348, 5.327, 15.976], [8.169, 10.777, 16.063], [2.27, 2.848, 16.124], [3.968, 4.853, 16.899], [6.471, 8.826, 17.013], [5.671, 11.672, 17.13], [4.714, 2.015, 17.258], [2.745, 7.424, 17.255], [0.798, 0.617, 17.301], [1.779, 10.228, 17.288], [7.622, 6.164, 17.278], [8.592, 3.32, 17.31], [3.238, 12.268, 18.537], [5.176, 6.81, 18.474], [4.226, 9.538, 18.488], [7.118, 1.317, 18.55], [6.157, 4.058, 18.524], [0.339, 8.181, 18.588], [1.291, 5.401, 18.656], [8.044, 10.894, 18.702], [2.297, 2.656, 18.756], [4.706, 2.031, 20.01], [0.813, 0.635, 20.046], [5.636, 11.581, 19.943], [3.747, 4.757, 19.882], [8.551, 3.375, 20.029], [2.743, 7.478, 19.989], [7.609, 6.121, 20.0], [1.806, 10.211, 19.995], [6.627, 8.838, 19.926], [2.277, 2.71, 21.446], [7.131, 1.331, 21.354], [3.229, 12.28, 21.384], [1.297, 5.422, 21.398], [6.145, 4.071, 21.342], [0.336, 8.172, 21.403], [5.169, 6.793, 21.297], [8.078, 10.892, 21.4], [4.227, 9.529, 21.294], [8.575, 3.374, 22.812], [4.701, 1.996, 22.799], [0.832, 0.651, 22.814], [7.608, 6.116, 22.778], [3.732, 4.759, 22.736], [6.646, 8.842, 22.747], [2.737, 7.472, 22.747], [5.654, 11.607, 22.707], [1.8, 10.241, 22.739]]}, "structure_relaxed_in_r2scan": {"lattice_angstrom": [[8.716, 0.0, 0.0], [0.0, 12.304, 0.0], [-3.51, 1.13, 41.199]], "species": ["Al", "Al", "Al", "Al", "Al", "Al", "Al", "Al", "Al", "Al", "Al", "Al", "Al", "Al", "Al", "Al", "Al", "Al", "Al", "Al", "Al", "Al", "Ga", "Al", "Al", "Ga", "Al", "Al", "Sb", "Sb", "Ga", "Sb", "Ga", "Ga", "Sb", "Sb", "Sb", "Al", "Al", "Al", "Sb", "Al", "Sb", "Sb", "Ga", "Sb", "Ga", "Ga", "Sb", "Sb", "Ga", "Sb", "Al", "Sb", "Al", "Sb", "Al", "Sb", "Al", "Ga", "Sb", "Ga", "Sb", "Ga", "Sb", "Ga", "Sb", "Sb", "Al", "Sb", "Al", "Sb", "Al", "Sb", "Al", "Ga", "Sb", "Ga", "Sb", "Ga", "Sb", "Ga", "Sb", "Sb", "Al", "Sb", "Al", "Sb", "Al", "Sb", "Al", "Ga", "Sb", "Ga", "Sb", "Ga", "Sb", "Ga", "Sb", "Al", "Sb", "Al", "Sb", "Sb", "Al", "Al", "Sb", "Ga", "Sb", "Ga", "Sb", "Sb", "Ga", "Ga", "Sb", "Sb", "Al", "Al", "Al", "Sb", "Al", "Sb", "Sb", "Sb", "Ga", "Sb", "Sb", "Sb", "Ga", "Al", "Ga", "Al", "Al", "Al", "Ga", "Al", "Al", "Al", "Al", "Al", "Al", "Al", "Al", "Al", "Al", "Al", "Al", "Al", "Al", "Al", "Al", "Al", "Al", "Al", "Al", "Al", "Al", "Al", "Al", "Al", "Al", "Al", "Al", "Al", "Al", "Al", "Al", "Al", "Al", "Al", "Al", "Al", "Al", "Al", "Al", "Al", "Al", "Al", "Al", "Al", "Al", "Al"], "cartesian_positions_angstrom": [[7.717, 8.332, -17.189], [8.678, 5.605, -17.148], [0.985, 2.882, -17.134], [5.829, 1.491, -17.054], [2.895, 9.701, -17.085], [4.838, 4.282, -17.037], [1.936, 0.132, -17.066], [3.816, 6.965, -17.007], [6.756, 11.085, -16.944], [0.542, 10.137, -15.809], [5.174, 8.947, -15.725], [6.296, 6.328, -15.718], [7.315, 3.604, -15.709], [8.239, 0.925, -15.648], [2.427, 4.903, -15.639], [1.398, 7.538, -15.697], [3.381, 2.18, -15.64], [4.334, 11.837, -15.615], [7.566, 8.424, -14.434], [0.046, 5.444, -14.387], [5.783, 1.886, -14.362], [1.067, 2.831, -14.327], [4.821, 4.43, -14.335], [1.737, 12.144, -14.355], [2.834, 9.586, -14.245], [7.742, 11.171, -14.047], [5.418, 10.256, -13.447], [4.437, 6.031, -12.269], [2.321, 7.783, -12.156], [2.196, 1.506, -12.055], [0.045, 6.29, -12.027], [6.478, 7.799, -11.972], [4.454, 12.108, -11.92], [8.685, 12.221, -11.941], [6.527, 1.5, -11.838], [4.336, 4.686, -9.898], [0.029, 4.672, -9.867], [2.19, 3.094, -9.819], [2.237, 9.148, -9.831], [6.522, 3.186, -9.789], [0.047, 10.702, -9.779], [6.521, 9.266, -9.73], [4.325, 10.77, -9.645], [2.175, 1.552, -7.637], [4.345, 6.143, -7.643], [6.564, 1.56, -7.649], [0.015, 12.294, -7.639], [8.73, 6.128, -7.633], [2.174, 7.665, -7.62], [6.542, 7.652, -7.613], [4.366, 0.063, -7.561], [8.716, 10.772, -5.448], [6.537, 9.228, -5.448], [8.716, 4.62, -5.448], [6.537, 3.076, -5.448], [4.358, 10.772, -5.448], [2.179, 9.228, -5.448], [4.358, 4.62, -5.448], [2.179, 3.076, -5.448], [8.716, 0.0, -3.269], [6.537, 7.684, -3.269], [8.716, 6.152, -3.269], [6.537, 1.532, -3.269], [4.358, 0.0, -3.269], [2.179, 7.684, -3.269], [4.358, 6.152, -3.269], [2.179, 1.532, -3.269], [8.716, 10.772, -1.09], [6.537, 9.228, -1.09], [8.716, 4.62, -1.09], [6.537, 3.076, -1.09], [4.358, 10.772, -1.09], [2.179, 9.228, -1.09], [4.358, 4.62, -1.09], [2.179, 3.076, -1.09], [8.716, 0.0, 1.09], [6.537, 7.684, 1.09], [8.716, 6.152, 1.09], [6.537, 1.532, 1.09], [4.358, 0.0, 1.09], [2.179, 7.684, 1.09], [4.358, 6.152, 1.09], [2.179, 1.532, 1.09], [8.716, 10.772, 3.269], [6.537, 9.228, 3.269], [8.716, 4.62, 3.269], [6.537, 3.076, 3.269], [4.358, 10.772, 3.269], [2.179, 9.228, 3.269], [4.358, 4.62, 3.269], [2.179, 3.076, 3.269], [8.716, 0.0, 5.448], [6.537, 7.684, 5.448], [8.716, 6.152, 5.448], [6.537, 1.532, 5.448], [4.358, 0.0, 5.448], [2.179, 7.684, 5.448], [4.358, 6.152, 5.448], [2.179, 1.532, 5.448], [2.18, 3.095, 7.608], [4.348, 10.755, 7.608], [6.54, 3.107, 7.603], [8.713, 10.765, 7.616], [0.007, 4.639, 7.636], [6.535, 9.217, 7.637], [2.167, 9.214, 7.635], [4.353, 4.644, 7.645], [4.364, 0.037, 9.733], [6.543, 1.528, 9.737], [0.011, 12.314, 9.775], [2.179, 1.556, 9.776], [6.532, 7.657, 9.816], [4.327, 6.166, 9.848], [8.709, 6.134, 9.852], [2.153, 7.701, 9.847], [4.431, 10.845, 11.907], [6.464, 3.052, 11.904], [6.56, 9.258, 11.938], [2.234, 9.354, 11.954], [-0.01, 10.829, 11.978], [2.175, 3.075, 11.976], [8.663, 4.575, 12.027], [4.335, 4.653, 12.044], [2.209, 1.318, 14.005], [8.554, 0.089, 14.173], [6.371, 1.657, 14.186], [6.507, 7.893, 14.28], [2.641, 8.043, 14.289], [4.413, 12.06, 14.329], [4.557, 5.956, 14.437], [7.996, 5.541, 14.481], [6.305, 3.959, 15.758], [0.326, 8.152, 15.828], [4.042, 9.893, 15.787], [1.344, 5.348, 16.054], [8.176, 10.78, 16.058], [2.277, 2.866, 16.114], [3.962, 4.882, 16.909], [6.492, 8.808, 17.018], [5.677, 11.661, 17.184], [4.691, 2.038, 17.302], [2.719, 7.426, 17.266], [0.808, 0.632, 17.331], [1.768, 10.214, 17.309], [7.631, 6.15, 17.296], [8.611, 3.326, 17.343], [3.223, 12.264, 18.562], [5.176, 6.827, 18.455], [4.22, 9.523, 18.49], [7.125, 1.313, 18.585], [6.168, 4.055, 18.535], [0.328, 8.164, 18.61], [1.283, 5.409, 18.712], [8.066, 10.884, 18.696], [2.29, 2.658, 18.748], [4.699, 2.013, 20.013], [0.81, 0.633, 20.059], [5.67, 11.569, 19.956], [3.733, 4.73, 19.886], [8.554, 3.366, 20.033], [2.745, 7.479, 19.986], [7.59, 6.109, 20.01], [1.823, 10.209, 20.008], [6.63, 8.831, 19.922], [2.273, 2.692, 21.435], [7.125, 1.312, 21.381], [3.226, 12.248, 21.393], [1.312, 5.396, 21.425], [6.142, 4.05, 21.331], [0.333, 8.164, 21.4], [5.17, 6.786, 21.296], [8.069, 10.86, 21.385], [4.25, 9.512, 21.305], [8.58, 3.341, 22.812], [4.706, 1.951, 22.81], [0.82, 0.615, 22.803], [7.61, 6.085, 22.784], [3.73, 4.723, 22.733], [6.636, 8.811, 22.74], [2.745, 7.454, 22.755], [5.654, 11.557, 22.715], [1.806, 10.204, 22.751]]}}], "run_times": ["structure search with the learned potential PET-MAD, 8 runs (136 to 187 atoms): 582 to 1,138 s each on 16 vCPUs (AMD EPYC, Intel Xeon).", "r²SCAN relaxation in our DFT code, 4 runs (146 to 187 atoms): 143 to 221 s each on 16 vCPUs (AMD EPYC, Intel Xeon).", "r²SCAN single point in our DFT code (187 atoms): 1,085 s on 16 vCPUs (Intel Xeon).", "r²SCAN single point in our DFT code, 3 runs (146 to 185 atoms): 85 to 162 s each on 16 vCPUs (AMD EPYC, Intel Xeon)."]}